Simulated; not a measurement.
{"formula": "U2Co21B6", "space_group": "Fm-3m", "property": "relaxed structure and formation energy", "method": {"name": "r²SCAN", "program": "dft", "known_error": "On compounds of Pa to Cm in our tests, with or without rVV10, it missed over 50 measured formation enthalpies by 0.07 to 0.08 eV per atom and 147 volumes by 2.2% on average."}, "notes": ["A learned potential took the relaxation's first steps, and DFT finished it. No distortion of lower symmetry was looked for, except any that an order of spins or orbitals brings, so the crystal may be unstable against one.", "The values with spin–orbit coupling rest on a further run, with no atom moved and the spins started along c. All the others leave it out. With Pa to Cm we haven't tested the coupling's effect on the formation energy against measurement, and it can differ much between functionals and between programs.", "The hull is built from a list of measured and predicted phases of these elements, in the same method. Most of those were relaxed by a learned potential and then loosely by DFT, which in a few left the potential's cell as it was.", "In our tests the cohesive energies of 22 transition metals missed by 0.4 eV per atom on average, and a compound carries its elements' errors in proportion.", "In our tests the cohesive energies of Th to Cm missed by up to 1 eV per atom.", "The states at the Fermi level are averaged over about 0.1 eV.", "A label such as Co1 counts that element's sites, in the structure's order.", "Our list of phases has no other structure of this formula, so none was compared.", "r²SCAN puts the magnetic metals Cr, Fe and Co too low in energy beside many of their compounds, so one that has been made can seem unstable, most of all where that element is among its competing phases. In our tests, the formation energies of CoSb, Co₂P, Zr₂Co, HfCo₂, FeGe, FeSi and Cr₃Si lay about 0.1 to 0.2 eV per atom above measured ones, but those of Pt's alloys with Cr or Fe (CrPt₃, FePt, FePt₃ and Fe₃Pt) lay about as far below.", "A partly filled 5f shell has several states in r²SCAN, and a calculation can end in one that is up to 0.1 eV per atom above the lowest, with another gap and another ranking of the magnetic orders. In our tests, r²SCAN's volumes for metals with moments on uranium ran from 4% too small to 7% too large.", "The moments on uranium are the spins alone, without the orbital moment, which opposes the spin and is usually as large or larger. The real moments on uranium, and their order, may be quite different, and in many such metals they vanish.", "Uranium has no stable isotope, so this crystal is radioactive.", "DFT can miss strong correlation in the 5f bands of uranium, so the real states at the Fermi level may be quite different.", "r²SCAN can give a metal moments that are too large, or that the real one lacks, and can choose the wrong order."], "values": {"formation_energy_eV_per_atom": -0.18, "energy_above_hull_meV_per_atom": 6, "cohesive_energy_eV_per_atom": 5.26, "band_gap_eV": 0.0, "states_at_fermi_level_per_eV_per_atom": 0.84, "unenhanced_sommerfeld_coefficient_mJ_per_K2_per_mol_of_atoms": 1.97, "density_g_per_cm3": 10.05, "volume_Å3_per_atom": 10.14, "magnetic_order": "ferrimagnetic", "kind_of_order_is_decided_in_this_method": true, "net_moment_μB_per_formula_unit": 23.51, "formation_energy_with_spin_orbit_eV_per_atom": -0.197, "band_gap_with_spin_orbit_eV": 0.0, "states_at_fermi_level_with_spin_orbit_per_eV_per_atom": 0.86, "dimensions_of_bonding": 3, "is_polar": false, "nearest_neighbours_Å": {"Co–B": 2.09, "Co–Co": 2.4, "U–Co": 2.43}, "neighbours": {"U": "16 Co (4 at 2.43 and 12 at 2.90 Å)", "Co1": "12 Co at 2.53 Å", "Co2": "3 B at 2.09 Å, 1 U at 2.43 Å and 9 Co (3 at 2.47 and 6 at 2.63 Å)", "Co3": "2 B at 2.10 Å (153° apart), 10 Co (1 at 2.40, 5 at 2.53 and 4 at 2.63 Å) and 2 U at 2.90 Å", "B": "8 Co (4 at 2.09 and 4 at 2.10 Å) [BCo₈ square antiprism]"}, "lowest_mixture_of_other_formulas": [{"formula": "Co", "share_of_atoms": 0.448}, {"formula": "UCo3B2", "space_group": "P6/mmm", "share_of_atoms": 0.414, "formation_energy_eV_per_atom": -0.355, "structure_is_from": "the Materials Project"}, {"formula": "CoB", "space_group": "Pnma", "share_of_atoms": 0.138, "formation_energy_eV_per_atom": -0.287, "structure_is_from": "the Materials Project"}], "energy_above_that_mixture_meV_per_atom": 6}, "measured": ["Measured at an unlisted temperature: a = 10.575 Å (Izvestiya Akademii Nauk SSSR, Neorganicheskie Materialy 1, 1017, 1965; COD 1511586). The relaxed volume is 0.6% smaller. In the measured cell, the relaxed fractional coordinates put every atom within 0.07 Å of its measured place.", "Measured: volume 10.19 Å³/atom (diffraction)."], "structure": {"cell": {"a": 10.554}, "sites": [["U", "8c", 0.25, 0.25, 0.25], ["Co", "4a", 0, 0, 0], ["Co", "32f", 0.3829, 0.3829, 0.3829], ["Co", "48h", 0, 0.1697, 0.1697], ["B", "24e", 0.2737, 0, 0]], "relaxed_in": "r²SCAN", "before_relaxation": {"source": "a measured one from the Crystallography Open Database", "space_group": "Fm-3m", "cell": {"a": 10.575}, "sites": [["U", "8c", 0.25, 0.25, 0.25], ["Co", "4a", 0, 0, 0], ["Co", "32f", 0.385, 0.385, 0.385], ["Co", "48h", 0, 0.165, 0.165], ["B", "24e", 0.275, 0, 0]]}}, "notes_on_the_results": {"notes": ["The formation energy is relative to α-U, ferromagnetic fcc Co (lower in r²SCAN than its usual form) and α-rhombohedral B.", "The relaxed crystal is itself among the listed phases, one from the Materials Project, and the Materials Project or the COD lists a sample in its space group."]}, "run_times": {"relaxation_and_ground_state": ["r²SCAN single point, 31 runs (29 atoms): from 49 s (3×3×3 k-mesh, spin-polarised) to 77 min (6×6×6 k-mesh, spin-polarised, light settings) on 4 vCPUs, summing to 5.0 h.", "r²SCAN single point, 17 runs (spin-polarised, light settings): from 13 s to 5.8 min (both of those: 29 atoms, 6×6×6 k-mesh) on one H100 GPU, summing to 34 min.", "r²SCAN single point, 22 runs (29 atoms, spin-polarised): from 54 s to 11 min (both of those: 6×6×6 k-mesh, light settings) on 16 vCPUs, summing to 1.8 h.", "r²SCAN single point, 14 runs (29 atoms, 6×6×6 k-mesh, spin-polarised, light settings): 2.2 to 19 min each on 32 vCPUs, summing to 2.1 h.", "r²SCAN relaxation (29 atoms, 5×5×5 k-mesh, spin-polarised, 6 steps): 3.6 min on 4 vCPUs (AMD EPYC 9R45).", "r²SCAN relaxation (29 atoms, 5×5×5 k-mesh, spin-polarised, 8 steps): 44 s on one H100 GPU.", "r²SCAN single point, with its SCF unconverged (29 atoms, 6×6×6 k-mesh, spin-polarised, light settings): 16 min on 16 vCPUs (AMD EPYC).", "r²SCAN single point with band energies (29 atoms, 7×7×7 k-mesh, bands at 47 k-points, spin-polarised): 12 s on one H100 GPU.", "r²SCAN single point with density of states (29 atoms, 4×4×4 k-mesh, 8×8×8 k-mesh for the density of states, spin-polarised): 1.7 min on 4 vCPUs (Intel Xeon 6975P-C).", "r²SCAN+SOC single point with density of states (29 atoms, 4×4×4 k-mesh, 8×8×8 k-mesh for the density of states): 26 min on 16 vCPUs (Intel Xeon).", "Together these used 128 vCPU-hours and 34 min of an H100."]}}